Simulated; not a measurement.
{"film": "amorphous InGaZnO₄ of low density (4.75 g/cm³)", "defect": "an oxygen vacancy", "method": "Plane-wave PAW DFT in VASP 6.6.1, with the potentials In_d, Ga_d_GW, Zn, O and H, at 450 eV, in a periodic amorphous cell of about 72 metal atoms, made self-consistent at the one k-point (¼, ¼, ¼). Each run begins with a rough one in PBEsol, which in a charged cell gives a BRMIX warning, as it starts from neutral atoms. Every run is a single point at a structure that r²SCAN relaxed in our DFT code, in a cell that a learned potential had quenched. A defect's structure is a minimum from a search about one site. It needn't be the lowest there, nor its charge the stable one. The cell has one defect for about 100 O, and a uniform background cancels any charge. Its O are matched to the perfect film's by the least movement, which also names any vacant site, and a distance from the defect is from the nearest of that site and its H. r²SCAN and LAK are meta-GGAs, and HSE06 is a screened hybrid. A hyperfine coupling, as ESR or ENDOR sees it, is between the cell's one unpaired electron and a nucleus, with the atoms at rest, scalar relativity and no spin–orbit coupling. It has an isotropic (Fermi contact) part and a dipolar one, and its principal values include both. The core's polarisation is included for O, and left out for the metals. The nuclear g-factors are 5.586 for ¹H, −0.758 for ¹⁷O, 1.231 for ¹¹⁵In, 1.344 for ⁶⁹Ga and 0.350 for ⁶⁷Zn, from PySCF's table. An atom's spin is that within its own sphere, so the atoms' spins add up to less than one, and H's small sphere holds only about 37% of a neutral H atom's. The spread is the share of the atoms over which the spin lies, by the participation ratio of their spins' sizes. The pattern's standard deviation is that in field of all the ESR lines together, resolved splittings included, from the couplings of all the cell's In, Ga and H, taken as those isotopes, over all directions, at a g of 2 and in a much greater field. It isn't one line's width, and where one nucleus gives most of it, ESR may see separate lines. In, Ga and Zn count as bonded to O within 2.65, 2.35 and 2.5 Å, and to H within 2.45, 2.2 and 2.25, and H to O within 1.3.", "film's_making": "The film is modelled by 8 cubic, periodic and stoichiometric cells of 168 atoms, with no surface and no hydrogen of their own. A learned potential cooled each from a melt, at 10 K/ps from 1,900 to 700 K, in a swollen box that it then released, which left it less dense, with wider voids. r²SCAN relaxed the cells to zero pressure, though a cube keeps a shear stress of about 1 GPa, and aged them: it put a vacancy (neutral, and +2) or a proton at each O, or a hydride beside each metal atom, relaxed, undid that and relaxed again, and kept any form that was over 0.04 eV lower with no O–O or metal–metal bond. A wider search can still find lower ones. A sputtered or ALD film isn't made so, and its structure may differ.", "known_errors": "Such a form is almost never the stable one, and many sites have none. Of about 2,100, 99% lay over the mean of the two neighbouring charges in HSE06, and a neutral H atom by 1.7 to 3.2 eV. In eight small radicals in r²SCAN, each element's largest principal values were on average within 3% of those of PySCF with all electrons. In another, whose spin lies in a p orbital of O, r²SCAN's isotropic part there was 50% too large, and HSE06's 4%. At a Zn with spin in its d shell, the core's term that is left out can exceed the isotropic coupling. In six defects' cells in r²SCAN, four k-points moved the largest isotropic coupling by at most 3%, though in three the gap closed, so a larger cell, which wasn't tried, might not hold the electron so. LAK's and HSE06's values are at r²SCAN's structure, and would differ at their own. No second code has repeated a film.", "lab_check": "Against the largest principal values at ten nuclei, of interstitial Zn in ZnSe, H in CaF₂, muonium in MgO and the radicals ZnH, GaO and InO, HSE06's median miss was 5%, with eight within 30%, which passes our bars of 15% and three quarters. r²SCAN's was 5%, and LAK's 6%. But the only Ga and In among them, in GaO and InO, were 46 and 68% too small in HSE06, 30 and 44% in r²SCAN, and 10 and 12% in LAK. We found no measured coupling of a vacancy, or in a film.", "series": "Hyperfine couplings: oxygen vacancies in amorphous InGaZnO₄ of low density (4.75 g/cm³)", "cell": {"name": "cell 7, site 124, from a later search", "atoms_with_no_defect": "In24 Ga24 Zn24 O96", "side_Å": 13.74, "film's_density_g/cm³": 4.75}, "charge": "+1", "metals_about_the_vacant_site_in_the_perfect_film": "InGaZn2", "atoms_within_4_Å_of_the_defect_or_described_below,_by_their_numbers_in_this_cell,_xyz_in_Å": "the vacant site: 0.00 0.00 0.00; O 138: 0.64 -0.70 -1.39; O 115: 1.09 0.30 1.32; Ga 40: 1.89 -0.60 -0.04; In 14: -0.90 -0.63 1.75; O 158: -0.48 -2.58 0.62; O 97: -1.35 1.45 1.86; Zn 59: -0.51 -2.28 -1.41; Zn 64: -1.59 2.29 0.20; O 131: -2.94 -0.68 1.08; In 6: 1.61 0.54 -2.82; O 151: -2.54 1.67 -1.30; O 94: 3.25 0.32 -0.96; O 77: 2.59 -2.22 0.40; O 157: -2.28 -1.80 -2.02; In 16: -2.27 0.28 -2.72; In 0: 1.26 1.32 3.18; O 125: 0.20 -0.78 3.59; O 160: -0.35 0.74 -3.75; O 108: -0.64 3.75 -0.71; O 75: 1.89 2.60 -2.22; In 12: 4.33 -0.10 3.20; In 15: -0.29 1.54 5.97; O 136: 3.52 -2.12 3.16; O 163: 4.66 1.18 4.96", "electrons": "one more than O²⁻, OH⁻, H⁻ and H₂ need", "spin's_spread": {"r²SCAN": 0.058, "LAK": 0.055, "HSE06": 0.047}, "atom_with_the_most_spin_in_its_sphere": {"r²SCAN": "In 12", "LAK": "In 12", "HSE06": "In 12"}, "nuclei,_which_are_any_H_and_the_atoms_with_the_most_spin_or_contact_density": [{"nucleus": "¹¹⁵In of atom 12", "neighbours": "O at 2.17, 2.18, 2.20 and 2.30 Å; nearest metal Zn at 3.07 Å", "from_the_defect_Å": 5.39, "in_the_perfect_film": "O at 2.12, 2.15, 2.17, 2.21 and 2.24 Å; nearest metal Zn at 3.10 Å", "moved_from_there_Å": 0.56, "spin_in_s,_p_and_d": {"r²SCAN": "0.113 0.042 0.007", "LAK": "0.119 0.047 0.005", "HSE06": "0.136 0.042 0.009"}, "isotropic_coupling_MHz": {"r²SCAN": 3577, "LAK": 3546, "HSE06": 3921}, "principal_values_MHz": {"r²SCAN": [3523, 3525, 3682], "LAK": [3484, 3487, 3666], "HSE06": [3862, 3865, 4037]}}, {"nucleus": "¹⁷O of atom 136", "neighbours_(and_how_many_O_each_metal_has)": "Zn at 1.94 Å (4 O), Zn at 2.13 Å (4 O), In at 2.17 Å (4 O), In at 2.17 Å (5 O)", "from_the_defect_Å": 5.19, "in_the_perfect_film": "Zn at 1.99 Å (4 O), In at 2.15 Å (5 O), In at 2.17 Å (5 O), Zn at 2.18 Å (4 O)", "moved_from_there_Å": 0.27, "spin_in_s,_p_and_d": {"r²SCAN": "0.008 0.052 0.000", "LAK": "0.007 0.056 0.000", "HSE06": "0.008 0.052 0.000"}, "isotropic_coupling_MHz": {"r²SCAN": -68.2, "LAK": -69.4, "HSE06": -73.0}, "principal_values_MHz": {"r²SCAN": [-58.0, -58.1, -88.6], "LAK": [-59.3, -59.6, -89.2], "HSE06": [-62.2, -62.5, -94.4]}}, {"nucleus": "¹⁷O of atom 163", "neighbours_(and_how_many_O_each_metal_has)": "Ga at 1.86 Å (4 O), Zn at 2.06 Å (3 O), Zn at 2.09 Å (4 O), In at 2.20 Å (4 O)", "from_the_defect_Å": 6.91, "in_the_perfect_film": "Ga at 1.84 Å (4 O), Zn at 2.08 Å (4 O), Zn at 2.14 Å (3 O), In at 2.21 Å (5 O)", "moved_from_there_Å": 0.45, "spin_in_s,_p_and_d": {"r²SCAN": "0.008 0.048 0.000", "LAK": "0.008 0.052 0.000", "HSE06": "0.009 0.048 0.000"}, "isotropic_coupling_MHz": {"r²SCAN": -69.7, "LAK": -71.2, "HSE06": -76.5}, "principal_values_MHz": {"r²SCAN": [-60.2, -60.3, -88.4], "LAK": [-61.8, -62.0, -89.8], "HSE06": [-66.6, -66.7, -96.1]}}, {"nucleus": "¹¹⁵In of atom 0", "neighbours": "O at 2.10, 2.13, 2.16, 2.25 and 2.39 Å; nearest metal Zn at 3.19 Å", "from_the_defect_Å": 3.67, "in_the_perfect_film": "O at 2.07, 2.10, 2.12, 2.18, 2.23 and 2.57 Å; nearest metal Ga at 3.17 Å", "moved_from_there_Å": 0.49, "spin_in_s,_p_and_d": {"r²SCAN": "0.025 0.020 0.009", "LAK": "0.025 0.021 0.009", "HSE06": "0.028 0.020 0.009"}, "isotropic_coupling_MHz": {"r²SCAN": 758, "LAK": 696, "HSE06": 768}, "principal_values_MHz": {"r²SCAN": [729, 733, 813], "LAK": [663, 667, 756], "HSE06": [736, 740, 826]}}, {"nucleus": "¹¹⁵In of atom 14", "neighbours": "O at 2.13, 2.15, 2.15, 2.24, 2.29 and 2.50 Å; nearest metal Ga at 3.09 Å", "from_the_defect_Å": 2.07, "in_the_perfect_film": "O at 2.09, 2.09, 2.17, 2.25, 2.35 and 2.39 Å; nearest metal Ga at 3.05 Å", "moved_from_there_Å": 0.15, "spin_in_s,_p_and_d": {"r²SCAN": "0.004 0.001 0.001", "LAK": "0.004 0.001 0.001", "HSE06": "0.004 0.001 0.001"}, "isotropic_coupling_MHz": {"r²SCAN": 132, "LAK": 108, "HSE06": 112}, "principal_values_MHz": {"r²SCAN": [131, 132, 135], "LAK": [106, 107, 111], "HSE06": [111, 112, 115]}}, {"nucleus": "¹¹⁵In of atom 15", "neighbours": "O at 2.06, 2.06, 2.10, 2.16 and 2.35 Å; nearest metal Ga at 3.17 Å", "from_the_defect_Å": 6.18, "in_the_perfect_film": "O at 2.02, 2.03, 2.07 and 2.09 Å; nearest metal Ga at 3.07 Å", "moved_from_there_Å": 0.47, "spin_in_s,_p_and_d": {"r²SCAN": "0.003 0.002 0.001", "LAK": "0.003 0.002 0.001", "HSE06": "0.003 0.002 0.001"}, "isotropic_coupling_MHz": {"r²SCAN": 91.3, "LAK": 77.4, "HSE06": 73.6}, "principal_values_MHz": {"r²SCAN": [88.8, 89.0, 96.0], "LAK": [74.8, 75.0, 82.5], "HSE06": [71.2, 71.4, 78.2]}}], "ESR_pattern's_standard_deviation_mT": {"whole": {"r²SCAN": 375.8, "LAK": 371.2, "HSE06": 410.5}, "without_the_nucleus_that_adds_most": {"r²SCAN": 80.6, "LAK": 73.4, "HSE06": 80.7}}, "run_times": ["r²SCAN single point with spin, and hyperfine couplings, in VASP (167 atoms): 3,668 s on 16 vCPUs (AMD EPYC).", "LAK single point with spin, and hyperfine couplings, in VASP (167 atoms): 2,044 s on 16 vCPUs (Intel Xeon).", "HSE06 single point with spin, and hyperfine couplings, in VASP (167 atoms): 3,873 s on 32 vCPUs (AMD EPYC)."]}